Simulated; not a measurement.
{"property": "XPS core-level shifts at a defect", "host": "monoclinic ZrO₂", "formula": "ZrO2", "space_group": "P2_1/c", "defect": "Ge on a site of Zr next to Ge on a site of Zr", "symbol": "Ge_Zr–Ge_Zr(-2)", "charge": -2, "series": ["Core-level shifts of Ge in monoclinic ZrO₂", "Core-level shifts of the host's atoms around a guest on a site of Zr next to Ge on a site of Zr in monoclinic ZrO₂"], "method": "Every value is calculated by DFT, and not measured, in the plane-wave PAW program VASP 6.6.1. The cell has 144 sites, on a lattice from r²SCAN in our DFT code, with one mean-value k-point, a cutoff of 410 eV, a finer grid for the density than usual and the PAW files Ge_d_GW, O and Zr_sv. The start is the lowest state of this charge in an earlier search of many sites, shapes and spins, in r²SCAN and HSE06. Its relaxation is in the meta-GGA r²SCAN, as a closed shell. That state's bonds, charges and core levels are used to choose at most three atoms, within 5.5 Å of the defect. On that structure, r²SCAN, the screened hybrid HSE06 and the GGA PBEsol give each one's binding energy as the difference of two total energies (ΔSCF), without and with a whole core hole. Its electron leaves the cell, the valence electrons relax, and the atoms and the other core electrons are held. The hole has no spin, and there is no spin–orbit coupling. Such an energy holds a constant of the PAW file, so only its shift is given, from a reference in the same supercell. Our own code aligns each cell with the perfect one by its far atoms' core levels, and takes out the potential of a charged defect's images, as Kumagai and Oba's point charges (Phys. Rev. B 89, 195205) in the crystal's calculated static permittivity. Bader charges are from critic2, with the smooth valence density summed in the whole density's basins, so they can differ from all-electron ones. The warm-ups start from neutral atoms' density, which in a charged cell draws a harmless warning from VASP's mixer (BRMIX).", "definitions": "A positive shift is to a higher binding energy. It's that between two peaks of one sample, with one Fermi level, in the limit of few defects. A defect that moves the Fermi level also moves all the peaks together, which isn't counted. A charged defect's own potential is counted, with no screening by free carriers or by a nearby defect of the other sign. The initial-state part is from the Kohn–Sham core level in the ground state, and the screening part is the rest, which is negative where the electrons screen the hole better than at the reference. The final state is the one that an SCF with a closed shell reached, and there are no satellites, widths or intensities. Few atoms lie beside a dilute defect, so a shift doesn't show that its peak could be seen. A small v is a vacancy.", "lab_check": "This method missed its lab check, whose mark was a mean miss of 25%. On 36 shifts of a host's atom with one or two known bonds changed, r²SCAN's mean miss was 0.63 eV, or 56% of the measured shifts' mean size (59% in HSE06 and 52% in PBEsol). Of the 34 that were measured at 0.3 eV or more, it gave 33 the right sign and 1 almost no shift, but it gave the smaller shift of Si–H in silicon the wrong sign. All are lines of O, C, Si, Ge or As, so no metal's line was checked, and none was measured at a lone defect in a bulk crystal. They are of the same bond at a surface, at an interface or in a film, where its strain, screening and charge differ. Our shift was too large in 13 of the 14 where our defect was charged (mostly O–H), and too small in 15 of the 22 where it was neutral. On 6 shifts between two forms of a guest, mostly in heavily doped or implanted samples, r²SCAN's mean miss was 2.55 eV (89%), with every sign right. Most of that miss is from two shifts in SiO₂ between forms of opposite charge, which it made about 2.5 times too large.", "known_error": "In our tests in r²SCAN, a cell about twice as large moved 35 shifts at 16 charged defects by a mean 0.02 eV (1.5% of their mean size) and at most 0.08, and 12 shifts at 6 neutral ones by a mean 0.04 eV (6%) and at most 0.15, at a deep defect in silicon. A cutoff of 600 eV with harder PAW files for the light elements moved 20 shifts by a mean 0.01 eV (0.7%). Like atoms' core levels in the perfect cells differ by up to 0.04 eV, and mostly by under 0.01, so a shift of under 0.1 eV means little. Searching 61 defects again, with three times the random moves, found a lower state at 7 of their 183 stable charges (4%).", "lines": [{"line": "Ge 2p", "atom": "Ge1", "which": "the defect's own Ge", "neighbours_in_r²SCAN": "6 O at 1.86 to 2.25 Å", "Bader_charge_in_r²SCAN_e": 2.48, "against": "the line of Ge_Zr(0) in the same crystal", "shift_eV": {"r²SCAN": -0.42, "HSE06": -0.42, "PBEsol": -0.42}, "agreement_between_methods": "The three methods agree on the sign. They span 0.00 eV, or 0% of their mean size.", "parts_in_r²SCAN_eV": {"initial_state": -0.38, "screening": -0.04}, "alignment_and_images_included_in_r²SCAN_eV": -0.37, "reference_sites_in_r²SCAN": [{"neighbours": "6 O at 1.86 to 2.18 Å", "Bader_charge_e": 2.47}]}, {"line": "Ge 2p", "atom": "Ge2", "which": "the defect's own Ge", "neighbours_in_r²SCAN": "3 O at 1.93 to 2.03 Å", "Bader_charge_in_r²SCAN_e": 1.41, "against": "the line of Ge_Zr(0) in the same crystal", "shift_eV": {"r²SCAN": -2.08, "HSE06": -2.16, "PBEsol": -1.89}, "agreement_between_methods": "The three methods agree on the sign. They span 0.27 eV, or 13% of their mean size.", "parts_in_r²SCAN_eV": {"initial_state": -2.08, "screening": 0.0}, "alignment_and_images_included_in_r²SCAN_eV": -0.37, "reference_sites_in_r²SCAN": [{"neighbours": "6 O at 1.86 to 2.18 Å", "Bader_charge_e": 2.47}]}, {"line": "O 1s", "atom": "O3", "which": "the O whose bonds the defect changes most, or one of several such, which is on or near a site of its own, 1.9 Å from the nearest part of the defect", "neighbours_in_r²SCAN": "1 Ge at 1.86 Å and 2 Zr at 2.20 to 2.24 Å", "Bader_charge_in_r²SCAN_e": -1.29, "against": "the line of O on the same kind of site in the perfect crystal", "shift_eV": {"r²SCAN": -0.54, "HSE06": -0.6, "PBEsol": -0.51}, "shift_from_the_mean_line_of_all_its_sites_eV": {"r²SCAN": -0.32, "HSE06": -0.35, "PBEsol": -0.29}, "agreement_between_methods": "The three methods agree on the sign. They span 0.09 eV, or 16% of their mean size.", "parts_in_r²SCAN_eV": {"initial_state": -0.41, "screening": -0.13}, "alignment_and_images_included_in_r²SCAN_eV": -0.48, "reference_sites_in_r²SCAN": [{"is_this_atom's": true, "share": 0.5, "neighbours": "4 Zr at 2.15 to 2.27 Å", "Bader_charge_e": -1.36, "shift_from_the_mean_eV": 0.22}, {"share": 0.5, "neighbours": "3 Zr at 2.05 to 2.16 Å", "Bader_charge_e": -1.3, "shift_from_the_mean_eV": -0.22}]}], "structure_in_r²SCAN": {"shape": "One Ge lies on a 7-fold site of Zr, with 6 O at 1.86 to 2.25 Å. One Ge lies on a 7-fold site of Zr, with 3 O at 1.93 to 2.03 Å. Those two atoms are 4.10 Å apart.", "largest_force_eV_per_Å": 0.03, "triplet_above_the_closed_shell_at_this_structure_and_k_point_eV": 2.48, "nearest_and_most_shifted_atoms": {"columns": "atom, x, y and z (Å from the defect's middle), Bader charge (e), and initial-state shift (eV; Ge 2p, O 1s and Zr 3d) from its own site in the perfect crystal, or for one of the defect's own atoms from its reference", "rows": ["Ge1 0.279 -1.522 -1.349 +2.48 -0.38", "Ge2 -0.279 1.522 1.349 +1.41 -2.08", "O3 1.154 -0.529 -0.040 -1.29 -0.41", "O4 -0.626 -2.916 -0.484 -1.33 -0.05", "O5 -1.244 -0.436 -1.487 -1.31 -0.02", "O6 -0.356 -2.162 -3.047 -1.30 +0.02", "O7 -1.895 0.479 1.153 -1.31 -0.18", "O8 -1.213 3.030 2.179 -1.31 -0.28", "O9 1.825 -2.568 -2.023 -1.35 -0.16", "O10 -0.829 2.234 -0.470 -1.31 -0.21", "O11 1.458 0.032 -2.473 -1.33 -0.39", "O12 0.740 -0.139 3.016 -1.31 -0.87", "O13 1.727 2.762 0.272 -1.33 -0.80", "O14 1.253 2.695 3.232 -1.32 -0.74", "O15 1.744 -2.875 0.729 -1.30 -1.01", "Zr16 -2.500 1.070 -0.776 +2.65 -0.25", "Zr17 0.022 -3.692 1.472 +2.65 -0.50", "Zr18 2.177 -1.153 1.846 +2.67 -0.44", "Zr19 -0.432 -1.511 4.101 +2.66 -0.48", "O20 3.094 -0.355 3.721 -1.30 -0.51"]}, "references": {"Ge_Zr(0)": "One Ge lies on a 7-fold site of Zr, with 6 O at 1.86 to 2.18 Å."}, "primitive_cell_Å": ["5.1534 0.0000 -0.0098", "0.0000 5.2249 0.0000", "-0.8617 0.0000 5.2606"], "supercell_matrix": [[-1, -2, -1], [1, -2, 1], [-2, 1, 1]], "nearest_image_Å": 12.5}, "run_times": ["r²SCAN relaxation in VASP, with core levels and a triplet's single point, 2 runs (144 atoms): 1,245 to 1,751 s each on 16 vCPUs (AMD EPYC).", "r²SCAN relaxation of the perfect cell in VASP, with core levels (144 atoms): 244 s on 16 vCPUs (Intel Xeon).", "r²SCAN single point in VASP, and its Bader charges in critic2, 3 runs (144 atoms): 326 to 491 s each on 16 vCPUs (AMD EPYC, Intel Xeon).", "r²SCAN single points without a core hole and with each, in VASP, from a semilocal warm-up, 3 runs (144 atoms): 432 to 753 s each on 16 vCPUs (AMD EPYC, Intel Xeon).", "HSE06 single point without a core hole, in VASP, from a semilocal warm-up, 3 runs (144 atoms): 681 to 1,986 s each on 16 vCPUs (AMD EPYC, Intel Xeon).", "HSE06 single point with a core hole, in VASP, from a semilocal warm-up, 6 runs (144 atoms): 877 to 1,768 s each on 16 vCPUs (AMD EPYC, Intel Xeon).", "PBEsol single points without a core hole and with each, in VASP, from a semilocal warm-up, 3 runs (144 atoms): 310 to 347 s each on 16 vCPUs (AMD EPYC, Intel Xeon).", "PBEsol single point without a core hole, in VASP, from a semilocal warm-up (144 atoms): 203 s on 16 vCPUs (AMD EPYC)."]}